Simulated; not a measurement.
{"formula": "W5Mo7", "space_group": "P2/m", "property": "Bader charges", "method": {"name": "r²SCAN, with Bader's analysis of the density", "program": "our DFT code", "known_error": "In our tests on over 100 crystals, our DFT code's and VASP's mean charges of an element differed by 0.01 e in the median, and by about 0.3 e at most, in perchlorates, where our DFT code's match a calculation with all the electrons."}, "notes": ["Sites are numbered by element in the order of the structure's list, and are given only where an element's atoms differ by 0.05 e or more.", "A Bader charge is not an oxidation state: in a salt it's usually smaller, and in an alloy it also counts how the atoms share the space.", "Our own script averages the atoms' charges, and gives any maximum of the density on a bond between two like atoms of a non-metal or metalloid to those atoms.", "Electrons between the atoms, as in an electride, count as an atom's unless the density has a maximum there.", "The values leave out spin–orbit coupling."], "values": {"mean_charges_e": {"W": -0.11, "Mo": 0.08}, "charges_of_unlike_sites_e": {"W1": -0.14, "W2": -0.08, "W3": -0.17, "W4": -0.09}, "mean_basin_volumes_Å3": {"W": 16.5, "Mo": 15.2}}, "structure": {"cell": {"a": 5.473, "b": 4.467, "c": 7.734, "beta": 90.01}, "sites": [["W", "1a", 0, 0, 0], ["W", "1d", 0.5, 0, 0], ["W", "1f", 0, 0.5, 0.5], ["W", "2n", 0.168, 0.5, 0.8335], ["Mo", "1h", 0.5, 0.5, 0.5], ["Mo", "2m", 0.1663, 0, 0.3333], ["Mo", "2m", 0.333, 0, 0.6662], ["Mo", "2n", 0.3327, 0.5, 0.1671]], "relaxed_in": "r²SCAN", "starting_structure": "a calculated one from the Alexandria database"}, "ground_state": {"method": "r²SCAN", "program": "our DFT code", "energy_above_hull_meV_per_atom": 7, "magnetic_order": "none"}, "run_times": {"this_property": ["Our DFT code, r²SCAN single point with Bader charges (12 atoms, 480 k-points): 32 s on 16 vCPUs (AMD EPYC)."]}}